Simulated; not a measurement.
{"series": "Ions by the loss of Cl from AlClₙ(NMe3), in the gas", "what_changes": "the number of Cl ligands, n", "about": "These values are gathered from the members' own records, and the series may have further members that aren't given here. A pair of members is compared in the methods that have both. The methods disagree on it if two put it in opposite orders, each by more than any stated margin, and it's otherwise too close to tell if one is within that margin. Signs are counted likewise. A percentage is null where the mean size is within the margin. Agreement between methods doesn't show that they're right.", "quantities": [{"quantity": "the threshold at 0 K of dissociative attachment, with the electron on what is lost, in eV", "methods_and_checks": ["A threshold is the least energy that an electron has to bring for the parts at rest, with no barrier or resonance calculated, and a negative one means that the step gives out energy. Single points in PySCF, in a triple-zeta basis with diffuse functions (quadruple zeta for CCSD(T)), on ωB97X-D3(BJ) structures, with a shared spin–orbit shift and, unless the value is vertical, zero-point energy. A member may never have been made. Each ion has the lowest form that any start reached. Other isomers weren't searched for, and may lie lower. Thresholds of attachment aren't checked against measurements."], "members": [{"member": "e⁻ + AlCl(NMe3) → Al(NMe3) + Cl⁻", "ωB97M-V": 1.74, "PBE0-D3(BJ)": 1.53, "r²SCAN-D4": 1.54, "B2GP-PLYP-D3(BJ)": 1.63, "CCSD(T)": 1.64}, {"member": "e⁻ + AlCl2(NMe3) → AlCl(NMe3) + Cl⁻", "ωB97M-V": 0.03, "PBE0-D3(BJ)": 0.34, "r²SCAN-D4": 0.51, "B2GP-PLYP-D3(BJ)": 0.28, "CCSD(T)": 0.25}, {"member": "e⁻ + AlCl3(NMe3) → AlCl2(NMe3) + Cl⁻", "ωB97M-V": 1.95, "PBE0-D3(BJ)": 1.74, "r²SCAN-D4": 1.72, "B2GP-PLYP-D3(BJ)": 1.87, "CCSD(T)": 1.89}], "agreement": {"margin": 0.05, "all methods": {"on_each_member's_sign": {"agree": 2, "disagree": 0, "too_close_to_tell": 1}, "on_each_pair's_order": {"agree": 3, "disagree": 0}}, "PBE0-D3(BJ) against ωB97M-V": {"on_each_member's_sign": {"agree": 2, "disagree": 0, "too_close_to_tell": 1}, "on_each_pair's_order": {"agree": 3, "disagree": 0}, "mean_difference": -0.0367, "mean_absolute_difference_as_percent_of_the_mean_size": 19.6, "mean_absolute_difference_in_changes_between_members_as_percent_of_their_mean_size": 27.1}, "r²SCAN-D4 against ωB97M-V": {"on_each_member's_sign": {"agree": 2, "disagree": 0, "too_close_to_tell": 1}, "on_each_pair's_order": {"agree": 3, "disagree": 0}, "mean_difference": 0.0167, "mean_absolute_difference_as_percent_of_the_mean_size": 24.5, "mean_absolute_difference_in_changes_between_members_as_percent_of_their_mean_size": 37.0}, "B2GP-PLYP-D3(BJ) against ωB97M-V": {"on_each_member's_sign": {"agree": 2, "disagree": 0, "too_close_to_tell": 1}, "on_each_pair's_order": {"agree": 3, "disagree": 0}, "mean_difference": 0.02, "mean_absolute_difference_as_percent_of_the_mean_size": 11.8, "mean_absolute_difference_in_changes_between_members_as_percent_of_their_mean_size": 18.8}, "CCSD(T) against ωB97M-V": {"on_each_member's_sign": {"agree": 2, "disagree": 0, "too_close_to_tell": 1}, "on_each_pair's_order": {"agree": 3, "disagree": 0}, "mean_difference": 0.02, "mean_absolute_difference_as_percent_of_the_mean_size": 10.2, "mean_absolute_difference_in_changes_between_members_as_percent_of_their_mean_size": 16.7}}}, {"quantity": "the threshold at 0 K of dissociative ionisation, in eV", "methods_and_checks": ["A threshold is the least energy that an electron has to bring for the parts at rest, with no barrier or resonance calculated, and a negative one means that the step gives out energy. Single points in PySCF, in a triple-zeta basis with diffuse functions (quadruple zeta for CCSD(T)), on ωB97X-D3(BJ) structures, with a shared spin–orbit shift and, unless the value is vertical, zero-point energy. A member may never have been made. Each ion has the lowest form that any start reached. Other isomers weren't searched for, and may lie lower. The check that follows covers only the members that are marked as within it. On 16 measured thresholds of dissociative ionisation (of halomethanes, three hydrides and three carbonyls), ωB97M-V is off by a mean of 0.25 eV (2.1%), which passes the limit of 3% that was set beforehand, as do its trends."], "members": [{"member": "e⁻ + AlCl(NMe3) → Al(NMe3)⁺ + Cl + 2 e⁻", "ωB97M-V": 9.72, "PBE0-D3(BJ)": 9.79, "r²SCAN-D4": 9.92, "B2GP-PLYP-D3(BJ)": 9.68, "CCSD(T)": 9.79}, {"member": "e⁻ + AlCl2(NMe3) → AlCl(NMe3)⁺ + Cl + 2 e⁻", "ωB97M-V": 10.58, "PBE0-D3(BJ)": 10.61, "r²SCAN-D4": 10.69, "B2GP-PLYP-D3(BJ)": 10.54, "CCSD(T)": 10.66}, {"member": "e⁻ + AlCl3(NMe3) → AlCl2(NMe3)⁺ + Cl + 2 e⁻", "ωB97M-V": 11.19, "PBE0-D3(BJ)": 11.14, "r²SCAN-D4": 11.19, "B2GP-PLYP-D3(BJ)": 11.12, "CCSD(T)": 11.2}], "agreement": {"margin": 0.05, "all methods": {"on_each_member's_sign": {"agree": 3, "disagree": 0}, "on_each_pair's_order": {"agree": 3, "disagree": 0}}, "PBE0-D3(BJ) against ωB97M-V": {"on_each_member's_sign": {"agree": 3, "disagree": 0}, "on_each_pair's_order": {"agree": 3, "disagree": 0}, "mean_difference": 0.0167, "mean_absolute_difference_as_percent_of_the_mean_size": 0.5, "mean_absolute_difference_in_changes_between_members_as_percent_of_their_mean_size": 8.2}, "r²SCAN-D4 against ωB97M-V": {"on_each_member's_sign": {"agree": 3, "disagree": 0}, "on_each_pair's_order": {"agree": 3, "disagree": 0}, "mean_difference": 0.103, "mean_absolute_difference_as_percent_of_the_mean_size": 1.0, "mean_absolute_difference_in_changes_between_members_as_percent_of_their_mean_size": 13.6}, "B2GP-PLYP-D3(BJ) against ωB97M-V": {"on_each_member's_sign": {"agree": 3, "disagree": 0}, "on_each_pair's_order": {"agree": 3, "disagree": 0}, "mean_difference": -0.05, "mean_absolute_difference_as_percent_of_the_mean_size": 0.5, "mean_absolute_difference_in_changes_between_members_as_percent_of_their_mean_size": 2.0}, "CCSD(T) against ωB97M-V": {"on_each_member's_sign": {"agree": 3, "disagree": 0}, "on_each_pair's_order": {"agree": 3, "disagree": 0}, "mean_difference": 0.0533, "mean_absolute_difference_as_percent_of_the_mean_size": 0.5, "mean_absolute_difference_in_changes_between_members_as_percent_of_their_mean_size": 4.8}}}]}